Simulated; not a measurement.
{"step": "P2* → 2 P*", "face": "RuAl(100)", "about": "Part of a survey of atoms and small clusters of C, B, Si and P, some with N or O, which a precursor or co-reactant might leave in the thermal atomic layer deposition of RuAl on itself. The slab was cut from the crystal at rev-vdW-DF2's lattice (a = 2.993 Å), and is 8.8 Å thick, with its lowest 57% of atoms held and Al outermost. In rev-vdW-DF2 it had the lowest surface energy of 8 endings of 5 low-index faces that aren't polar, each in its smallest cell, at chemical potentials midway between those of the film's equilibria with its two neighbouring solids. In rev-vdW-DF2's tests of this slab with Cl, CO and an adatom, a finer k-mesh than the energies' moved an energy of adsorption by up to 0.02 eV (0.9%), a wider cell (where the site was the same) by 0.02 eV (0.9%), and more held layers by 0.02 eV (1.2%), where the percentages are of those energies' mean size.", "method": "Plane-wave PAW DFT in our DFT code. rev-vdW-DF2 made the structures and vibrations, from starts that learned potentials proposed, and r²SCAN+rVV10, optB88-vdW and RPBE are single points on those structures. optB88-vdW is close kin to rev-vdW-DF2, so their agreement shows little, and RPBE has no dispersion, so it binds large fragments too weakly. A star marks what is adsorbed. Each fragment is alone in its cell on a clean face, where a film that grows is crowded and rough. Energies are electronic, with no zero-point energy unless they say so. The slab is Al48Ru36, with its lowest 48 atoms held, in a cell of 1.07 nm² by 25 Å, with a dipole correction. Its k-mesh is 2×2 shifted for structures and 3×3 for energies, which are extrapolated from a Gaussian smearing of 0.2 eV. Each energy had a search for lower electronic states. rev-vdW-DF2's also tested for a magnet, and the other methods have spin only where it found one. Wavenumbers are with the slab held still, so by the reduced mass the stretch of a bond to one of its atoms is too low, by up to about half where that atom is much the lighter. Reactants and products are each at their lowest found, and apart, from runs that aren't among those timed here. Atoms count as bonded within 1.22 times the sum of their covalent radii plus 0.1 Å, and hollows of different stacking aren't told apart.", "search": "The learned potential PET-MAD began 18 scans and 40 guesses with the bonds half made, and refined the lowest, which it also tried at 24 other places. Another learned potential climbed from 32 copies of the lowest tops. DFT tried 1 of the lowest paths, and a lower one may exist. Moves between sites and conformers are taken to be faster than the step. One calculator jumped between all these structures, which is the likely cause of any warning on its trajectory's energy.", "known_errors": ["Against 15 barriers of small molecules on Ru, Rh, Ir and NiAl, derived from measurements (three are those of functionals that match molecular beams, one of them RPBE), the mean absolute error was 0.41 eV (46% of the mean size) in rev-vdW-DF2, 0.50 (55%) in r²SCAN+rVV10, 0.35 (39%) in optB88-vdW and 0.16 (18%) in RPBE. On average rev-vdW-DF2 put the 7 from the gas 0.56 eV (77%) too low, the 5 splittings on the surface 0.29 eV (31%) too low and the 3 recombinations 0.28 eV (22%) too high. In rev-vdW-DF2, 29 differences between them of over 0.2 eV (0.87 on average) were 58% off, and 86% had the right sign. So rev-vdW-DF2 missed our pass mark (0.2 eV and 25%, with differences under 50% off and 85% right in sign). RPBE met it. Trends between faces are barely tested. No measured case had a halogen, a precursor or a large ligand, or was on Mo or a silicide.", "No measured case had B, Si, P, a bare cluster or a C–C scission, and the error in an energy of formation grows with each atom.", "A random 162 steps were searched again on PET-MAD alone, about three times as hard and from another seed. In rev-vdW-DF2 its top was over 0.1 eV lower (about 14% of a typical barrier) in 24, and that much higher in 11. Only 10 of the lower ones were converged saddles that lead to the products, and those were at most 0.5 eV lower.", "As a test of the program alone, VASP made r²SCAN+rVV10 single points on the same structures for 1099 steps of smaller fragments without spin. Its barriers differed from our DFT code's by a mean 0.004 eV (0.6% of their mean size), and by at most 0.03."], "outcome": "The top is a saddle that was converged on DFT's forces, with a negative curvature along its mode. DFT relaxations from its two sides gave the structures before and after it. Those could stop at 0.05 eV/Å, so either may be a shelf and no true minimum.", "top_above_the_reactants_eV": {"rev-vdW-DF2": 0.08, "r²SCAN+rVV10": -0.03, "optB88-vdW": 0.18, "RPBE": 0.14, "range": "0.21 eV, 195% of their mean size (0.21 eV without RPBE)"}, "reaction_energy_eV": {"rev-vdW-DF2": -1.13, "r²SCAN+rVV10": -1.29, "optB88-vdW": -1.07, "RPBE": -1.24, "range": "0.22 eV, 19% of their mean size (0.22 eV without RPBE)", "signs": "agree"}, "rates": {"about": "By transition-state theory, at kT/h over the highest in free energy of the top and the two sides, with no tunnelling, diffusion or count of equivalent paths. Where two fragments meet, a constant is per site, and is to be multiplied by both coverages. The adsorbate's atoms vibrate harmonically on a rigid slab, with imaginary modes and those under 50 cm⁻¹ raised to that, which understates the entropy of what is loosely bound.", "°C": [200, 300, 400], "forward": {"rev-vdW-DF2_zero_point_change_to_the_top_eV": -0.02, "rev-vdW-DF2_prefactor_over_the_top_at_300_°C_per_s": "4.1e+12", "log10_rate_constant_per_s": {"rev-vdW-DF2": [12.0, 12.1, 12.2], "r²SCAN+rVV10": [13.0, 13.1, 13.0], "optB88-vdW": [10.9, 11.2, 11.4], "RPBE": [11.3, 11.5, 11.7], "range": [2.1, 1.9, 1.6], "range_without_RPBE": [2.1, 1.9, 1.6]}}, "backward": {"rev-vdW-DF2_zero_point_change_to_the_top_eV": -0.01, "rev-vdW-DF2_prefactor_over_the_top_at_300_°C_per_s": "3.5e+12", "log10_rate_constant_per_s": {"rev-vdW-DF2": [-0.3, 2.0, 3.6], "r²SCAN+rVV10": [-0.9, 1.5, 3.2], "optB88-vdW": [-0.7, 1.6, 3.2], "RPBE": [-2.1, 0.4, 2.2], "range": [1.8, 1.6, 1.4], "range_without_RPBE": [0.6, 0.5, 0.4]}}}, "in_rev-vdW-DF2": {"apart": {"P2*": "P to 2 Al and 1 Ru; P to 2 Al", "P*": "P to 4 Al and 1 Ru"}, "along_the_path": {"before": {"eV_against_the_top_on_the_structures_mesh": -0.09, "parting_P1–P2_Å": 2.23, "bonded": "P to 2 Al and 1 Ru; P to 2 Al"}, "top": {"eV_against_the_top_on_the_structures_mesh": 0.0, "parting_P1–P2_Å": 2.52, "bonded": "P to 4 Al and 1 Ru; P to 2 Al and 1 Ru"}, "after": {"eV_against_the_top_on_the_structures_mesh": -0.71, "parting_P1–P2_Å": 3.46, "bonded": "P to 4 Al and 1 Ru (×2)"}}, "at_the_top": {"bonds_to_the_slab_Å": {"P1–Al(s)": [2.43, 2.43, 2.66, 2.66], "P1–Ru(s)": [2.67], "P2–Al(s)": [2.39, 2.39], "P2–Ru(s)": [2.8]}, "own_bonds_Å": {"P1–P2": 2.52}, "bader_charge_e": -2.36, "bader_charges_e": {"P1": -1.25, "P2": -1.11}, "work_function_eV": {"clean": 3.36, "with_it": 4.04}, "d_band_centre_of_the_bonded_atoms_when_clean_eV": -1.24, "largest_move_of_a_slab_atom_Å": 0.15, "wavenumbers_cm-1": "62i 176 211 231 236 279", "structure_Å": "P1 0.00 0.00 1.38; P2 -2.09 1.39 1.57; Ru(s) -0.14 0.10 -1.28; Al(s) -0.45 2.26 0.06; Al(s) 1.96 0.57 0.07; Al(s) -2.26 -0.45 0.06; Al(s) 0.23 -2.03 0.07; Ru(s) -2.58 1.72 -1.17"}}, "notes": ["In r²SCAN+rVV10 the top lies below the reactants or the products, so the barrier is only the rise to the higher of those."], "run_times": ["a search for a fragment's poses with the learned potential PET-MAD (86 atoms): 88 s on 16 vCPUs (AMD EPYC).", "a search for a step's saddles with the learned potential PET-MAD (86 atoms): 588 s on 16 vCPUs (AMD EPYC).", "rev-vdW-DF2 search for a saddle and its ends in our DFT code, with the learned potential PET-MAD choosing the steps (86 atoms): 246 s on 16 vCPUs (AMD EPYC).", "rev-vdW-DF2 relaxation of a slab in our DFT code (84 atoms): 28 s on 16 vCPUs (AMD EPYC).", "rev-vdW-DF2 single point on a slab in our DFT code, with a search for lower electronic states, 3 runs (84 to 86 atoms): 19 to 423 s each on 16 vCPUs (AMD EPYC, Intel Xeon).", "r²SCAN+rVV10 single point on a slab in our DFT code, with a search for lower electronic states, 2 runs (84 to 86 atoms): 89 to 97 s each on 16 vCPUs (AMD EPYC).", "optB88-vdW single point on a slab in our DFT code, with a search for lower electronic states, 2 runs (84 to 86 atoms): 37 to 42 s each on 16 vCPUs (AMD EPYC).", "RPBE single point on a slab in our DFT code, with a search for lower electronic states, 2 runs (84 to 86 atoms): 21 to 82 s each on 16 vCPUs (AMD EPYC, Intel Xeon).", "searches for saddles and their ends with a learned potential, and not DFT (86 atoms): 13 s on one shared H100.", "rev-vdW-DF2 force constants of an adsorbate by finite differences in our DFT code (86 atoms): 124 s on 16 vCPUs (AMD EPYC)."]}